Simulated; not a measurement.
{"formula": "C6H9GdO9", "space_group": "P2_1", "property": "magnetic ground state among collinear orders", "method": {"name": "r²SCAN+rVV10", "program": "dft", "known_error": "On compounds whose moments are Gd's in our tests, it told rightly whether a magnet has a net moment or is an antiferromagnet in 74 of 88, and gave a net moment to 14 of the 68 antiferromagnets. Its competing phases and elements may have used one too. Put on one zero, their energies agreed within 0.13 meV per atom in nine of ten, but about one magnetic run in fifty ended in another state."}, "notes": ["The moments are spins alone, and a site's is that within a sphere whose radius is about 0.4 of its atom's shortest bond.", "The gap in r²SCAN+rVV10 is typically 20 to 30% too narrow, by our tests."], "caution": "Some of these results are doubtful; see the notes after them.", "structure": {"cell": {"a": 8.016, "b": 7.887, "c": 8.386, "beta": 117.45}, "sites": [["Gd", "2a", 0.1587, 0, 0.3149], ["H", "2a", 0.1314, 0.8368, 0.6175], ["H", "2a", 0.1279, 0.7131, 0.966], ["H", "2a", 0.1407, 0.0147, 0.8169], ["H", "2a", 0.2733, 0.4923, 0.6189], ["H", "2a", 0.3495, 0.5571, 0.1739], ["H", "2a", 0.3562, 0.0944, 0.8407], ["H", "2a", 0.3568, 0.4269, 0.0057], ["H", "2a", 0.43, 0.6513, 0.7511], ["H", "2a", 0.4857, 0.8227, 0.3252], ["C", "2a", 0.1154, 0.2075, 0.6301], ["C", "2a", 0.1408, 0.3632, 0.0741], ["C", "2a", 0.2152, 0.0547, 0.7418], ["C", "2a", 0.2632, 0.4942, 0.046], ["C", "2a", 0.404, 0.636, 0.4902], ["C", "2a", 0.4087, 0.5511, 0.6535], ["O", "2a", 0.0364, 0.8775, 0.0197], ["O", "2a", 0.0559, 0.2013, 0.4613], ["O", "2a", 0.0986, 0.3338, 0.7111], ["O", "2a", 0.155, 0.6126, 0.9103], ["O", "2a", 0.2204, 0.249, 0.1876], ["O", "2a", 0.2291, 0.9217, 0.6355], ["O", "2a", 0.2564, 0.7135, 0.3878], ["O", "2a", 0.4408, 0.9329, 0.2667], ["O", "2a", 0.4523, 0.1278, 0.5355]], "relaxed_in": "r²SCAN+rVV10", "starting_structure": "a measured one from the Crystallography Open Database"}, "values": {"magnetic_order": "ferromagnetic", "kind_of_order_is_decided_in_this_method": false, "net_moment_μB_per_formula_unit": 7.0, "magnetisation_T": 0.35, "site_moments_μB": {"Gd": 6.89}}, "ground_state": {"method": "r²SCAN+rVV10", "program": "dft", "energy_above_hull_meV_per_atom": 134}, "notes_on_the_results": {"notes": ["The lowest orders that were compared lie within 1 meV per magnetic atom of each other, so in this method the crystal would order only below about 10 K, if at all, unless other pairs of spins couple more strongly.", "The magnetic order is undecided, since the lowest states are too close to rank with confidence. One of them has opposed spins and no net moment, and the values are for another.", "This is the lowest state found from nine collinear starts. The gap depends on the order: in r²SCAN+rVV10 and on the same k-points, another state, with opposed spins and no net moment, has a gap that is 0.06 eV wider."]}}